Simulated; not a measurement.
{"title": "A matched pair for the selective deposition of Ru: RuCp₂, with SiMe₃(NMe₂) as the inhibitor, on Cu(111) and on SiOCH", "precursor": "RuCp₂ [bis(cyclopentadienyl)ruthenium]", "inhibitor": "SiMe₃(NMe₂) [(dimethylamino)trimethylsilane]", "co-reactant": "H₂ [hydrogen]", "series": ["Selective deposition: each precursor, after SiMe₃(NMe₂) [(dimethylamino)trimethylsilane], on two surfaces. The first is bare Cu(111), and the second is methylated amorphous SiO₂ (a model of SiOCH), with 2.8 Si–CH₃ and 1.4 OH per nm²", "Selective deposition: RuCp₂ [bis(cyclopentadienyl)ruthenium], after each inhibitor, on two surfaces. The first is bare Cu(111), and the second is methylated amorphous SiO₂ (a model of SiOCH), with 2.8 Si–CH₃ and 1.4 OH per nm²"], "method": "Plane-wave PAW DFT, on periodic slabs. Learned potentials quenched any glass and proposed the poses and paths, and r²SCAN+rVV10 refined the lowest, so it gives the structures, bond lengths and charges. The other functionals' energies are single points on those structures, with hybrids only where the slab has a gap. A lower pose or path may exist, and only a few sorts of first reaction were searched. On a layer those were up to three sorts at what is left of the surface, and one attack on the inhibitor.", "known_errors": "Such calculations failed our test of whether they predict a measured selectivity. A kinetic rule, which we fixed beforehand, turned their energies into a call of growth on one surface, on the other, or with no selectivity. It was right for 22 of 50 published cases (44%), where always saying “no selectivity” is right for 25. Of the 25 selective cases it got 6 and had 3 backwards, and it called 9 of the other 25 selective. Where all the functionals agreed it was right for 19 of 38. On 24 further cases it got 11, as does that same guess. This tests the slabs, the energies and that rule together, and says nothing of any one energy's accuracy. The simpler comparisons of rates that are given here weren't tested themselves, and neither they nor the methods' agreement should be read as a forecast of whether or where a film grows. Each surface is one small, ideal patch, which is taken to stay as it is. A rate is that of the most reactive site that was found, however scarce, so a face with few such sites can seem as reactive as one with many. Steps, grain boundaries, dirt, later reactions, the precursor's decomposition in the gas and the growth of nuclei are left out, so a ratio of first steps' rates isn't a film's selectivity. This method's transition states missed our check against measurements: r²SCAN+rVV10 put 18 of 19, mostly of small molecules on silicon and metals, lower against the gas than experiments do, and was off by 0.38 eV on average (76% of their mean size, or 3.7 decades in a rate at 250 °C), and rev-vdW-DF2 by 0.30 eV (59%). A second check judged r²SCAN+rVV10's mean errors by pass marks that we fixed beforehand. Its measurements are mostly of small molecules, and its desorptions mostly of weakly bound ones, near 200 K. The 55 free-energy barriers to desorption from metals were 22% off, mostly too high, which passes, but is no better than guessing one value for all (rev-vdW-DF2 was 30% off, mostly too low, and misses). Without Au and Ag r²SCAN+rVV10's error is 32%, which would miss. The 31 on bare oxides and graphite were 18% off, which passes (rev-vdW-DF2 was 29% off, and misses). The 20 prefactors of desorption were 1.5 decades off, mostly too high, which only just passes, but is no better than guessing one value for all. The 16 free-energy barriers to a first reaction on metals were 26% off, mostly too low, which misses (rev-vdW-DF2 was 26% off, mostly too low, and misses). The 14 free-energy barriers to a layer's decomposition on metals were 51% off, mostly too high, which misses, and is no better than guessing one value for all (rev-vdW-DF2 was 50% off, and misses). The worst was four times too high, in a perfect layer that left its fragments no free site, and 3 more layers gave no value. The 10 chances that a precursor reacts at a collision were 4.2 decades off, too high in 8, which misses, and is no better than guessing one value for all (rev-vdW-DF2 was 4.0 decades off, too high in 8, and misses). About half of those references are our estimates from the dose that saturates a face, whereas the calculation is for its best site. The 12 chances that H₂ or CH₄ reacts at a collision with a metal were 1.6 decades off, too high in 12, which passes (rev-vdW-DF2 was 1.0 decades off, too high in 10, and passes). The 43 full layers' densities were 27% off, which misses. On metals the outcome was right for 42 of 43 molecules that react on heating, and 18 of 27 that leave whole, which misses. Another 5 of its slowest cases hadn't ended. No rate was checked for a precursor of Mo, Ru or Hf, on a native oxide, or for any precursor on a layer. The SiOCH slab may not be in its lowest form. ", "definitions": "Energies are electronic ones, in eV, with no zero-point term. A binding energy, a top and a reaction energy count from the surface and the molecule apart, and are negative where they lie lower. A reaction's top is its highest saddle, or what stands in for one, and its products may lie higher still. Its barrier is that top above the whole molecule's bound state, as it's given. No barrier was searched between that state and the gas or a path's start, so the desorption barrier is taken as the binding's size. A reaction's values are those of the site where its path was followed, and its product may lie lower at another. A table of the fastest reaction's rates takes each method's own fastest at each temperature. But on a layer each reaction's way in from the gas was followed too, and gives the top where it's the harder step. A layer's loss counts from the intact layer, with any co-reactant apart. It's that of one of the better-held molecules, so a weaker one may go sooner, and the last ones later. A method that has no value for it is given r²SCAN+rVV10's in the fates. Those and the uptakes are a freshly dosed layer's, before any co-reactant. A star marks what is bound to the surface, and ·H a molecule or ligand that has taken up a hydrogen.", "rates": {"about": "Rates are by transition-state theory, from each named method's energies on r²SCAN+rVV10's structures, with a value for each temperature. The spread is the range of the methods' logarithms. rev-vdW-DF2 and optB88-vdW are close kin, so their agreement shows little. Gases are ideal, with their translation, rigid rotation, symmetry number and spin. Calculated vibrations are r²SCAN+rVV10's harmonic ones, of the whole molecule and of the surface's light atoms that it engages. A small imaginary one counts as real, and any under 50 cm⁻¹ is raised to that. Estimated vibrations come from a rule of ours, which turns a gas's rigid motions into soft vibrations and is fitted to calculated ones, so their prefactors are only typical ones. On 919 calculated states, most of them outside that fit, it misses the free energy's thermal part by 12% on average (about 13-fold in a rate at 280 °C), and by far more with bulky ligands, so it's shifted to match a like calculated state where there is one. For a bulky precursor that is bonded or reacting on an insulator's layer, that shift instead comes from fits of ours to how tightly its structure is held, made on about 4,000 calculated states. With each face left out in turn, they miss those states' thermal part by 5% on average (about threefold in a rate at 250 °C). They're less sure in the most crowded states, and at a top that is no saddle. Every site is taken to cover 0.2 nm², to match the calculated one, to ignore its neighbours and to trap each molecule that strikes it while it's empty. Desorption follows from that by detailed balance. “At once” marks a constant over kT/h, about 10¹³ s⁻¹, where this theory fails and no spread is given. A reaction's rate is how fast an unreacted site is converted for good, if that were its only reaction. A product can fall back until its by-product leaves, or until a further step uses it up, which is assumed to take a second. Only the time that a site spends unreacted is counted, so a rate can exceed that step's. A layer's group that leaves as a molecule counts as lost only once it's in the gas. An H atom that splits off an arriving molecule on a metal is assumed not to return. The rate includes the wait for a molecule, so it can't exceed the collisions, and methods that all reach that limit may still differ on the barrier. Tunnelling, other conformers and a weakly bound molecule's free gliding are left out, so the spread isn't the whole error. These are single steps on an ideal face, and not rates of growth.", "celsius": [150, 250, 350], "pressures_Pa": {"precursor": 10, "inhibitor": 100, "co-reactant": 100}}, "surfaces": {"Cu(111)": {"is": "bare Cu(111)", "work_function_eV": {"r²SCAN+rVV10": 4.93}}, "SiOCH": {"is": "methylated amorphous SiO₂ (a model of SiOCH), with 2.8 Si–CH₃ and 1.4 OH per nm²", "note": "This is one patch of 1.5 nm² of one glass, whose sites differ from each other and from other patches'. It has strained small rings, and hollows about 5 Å deep. Its methyls are all on top, where a real low-k film also has them inside, and often pores.", "slab's_band_edges_from_the_vacuum_eV": {"r²SCAN+rVV10": {"highest_filled": -7.73, "lowest_empty": -1.43}, "HSE06-D3(BJ)": {"highest_filled": -8.57, "lowest_empty": -1.24}}}}, "precursor_on_the_clean_surfaces": {"Cu(111)": {"cell": "0.88 nm², 64 atoms before the gas, 4×4 k-points and 510 eV", "whole_molecule": {"shortest_distances_Å": {"its C to the face's Cu": 2.85}, "bader_charge_of_the_bound_molecule_e": 0.02, "binding_energy_eV": {"r²SCAN+rVV10": -0.81, "rev-vdW-DF2": -0.57, "optB88-vdW": -0.68, "spread": "0.24 eV (30%)"}, "vibrations": "calculated", "desorption": {"log10_prefactor_per_second_at_250_C": 15.9, "log10_rate_constant_per_second": {"r²SCAN+rVV10": [7.4, 9.0, 10.1], "rev-vdW-DF2": [10.3, 11.4, 12.1], "optB88-vdW": [8.9, 10.2, 11.1], "spread": [2.9, 2.4, 2.0]}}}, "fastest_reaction_by_r²SCAN+rVV10_at_250_C": {"equation": "RuCp₂ → C₁₀H₉Ru* + H*, by C–H scission", "doubts": ["Some of these results are doubtful; see the notes after them."], "sort": "scission of one of its C–H bonds", "lengths_at_its_top_Å": {"C–H, parting": 1.71}, "bader_charge_of_the_gas's_atoms_at_its_end_e": -0.64, "barrier_eV": {"r²SCAN+rVV10": 1.03, "rev-vdW-DF2": 1.03, "optB88-vdW": 1.08, "spread": "0.05 eV (5%)"}, "top_eV": {"r²SCAN+rVV10": 0.22, "rev-vdW-DF2": 0.47, "optB88-vdW": 0.4, "spread": "0.25 eV (114%)"}, "reaction_energy_eV": {"r²SCAN+rVV10": -0.73, "rev-vdW-DF2": -0.23, "optB88-vdW": -0.27, "spread": "0.50 eV (68%)"}, "vibrations": "calculated", "log10_prefactor_per_second_at_250_C": 12.3, "notes_on_the_results": {"doubts": ["By r²SCAN+rVV10 at 250 °C its H could return within a second, so its rate holds only if that H is carried off.", "Its reaction energy is that of a lower form of the product, to which no way was calculated."]}}, "log10_rate_of_the_fastest_reaction_per_site_per_second": {"r²SCAN+rVV10": [-1.4, -1.1, -0.9], "rev-vdW-DF2": [-4.4, -3.5, -2.8], "optB88-vdW": [-3.6, -2.8, -2.3], "spread": [3.0, 2.4, 1.9]}, "other_reactions": [{"equation": "RuCp₂ → Ru(C₅H₅)* + C₅H₅*", "doubts": ["Some of these results are doubtful; see the notes after them."], "r²SCAN+rVV10": {"reaction_energy_eV": -0.65}, "notes_on_the_results": {"doubts": ["Its saddle is very loose, or another motion's."]}}]}}, "inhibitor_on_the_clean_surfaces": {"Cu(111)": {"cell": "0.88 nm², 64 atoms before the gas, 4×4 k-points and 510 eV", "whole_molecule": {"shortest_distances_Å": {"its N to the face's Cu": 2.36}, "its_most_stretched_bond": "Si–N, by 4%", "bader_charge_of_the_bound_molecule_e": 0.0, "binding_energy_eV": {"r²SCAN+rVV10": -0.93, "rev-vdW-DF2": -0.66, "optB88-vdW": -0.81, "spread": "0.27 eV (29%)"}, "vibrations": "calculated", "desorption": {"log10_prefactor_per_second_at_250_C": 18.0, "log10_rate_constant_per_second": {"r²SCAN+rVV10": [7.8, 9.7, 11.0], "rev-vdW-DF2": [11.0, 12.4, "at once"], "optB88-vdW": [9.2, 10.9, 12.0], "spread": [3.2, 2.7, null]}}}, "fastest_reaction_by_r²SCAN+rVV10_at_250_C": {"equation": "SiMe₃(NMe₂) → C₅H₁₄NSi* + H*, by C–H scission", "doubts": ["Some of these results are doubtful; see the notes after them."], "sort": "scission of one of its C–H bonds", "lengths_at_its_top_Å": {"C–H, parting": 2.1}, "bader_charge_of_the_gas's_atoms_at_its_end_e": -0.26, "barrier_eV": {"r²SCAN+rVV10": 0.96, "rev-vdW-DF2": 0.87, "optB88-vdW": 0.94, "spread": "0.09 eV (9%)"}, "top_eV": {"r²SCAN+rVV10": 0.03, "rev-vdW-DF2": 0.21, "optB88-vdW": 0.13, "spread": "0.18 eV"}, "reaction_energy_eV": {"r²SCAN+rVV10": -0.37, "rev-vdW-DF2": -0.09, "optB88-vdW": -0.17, "spread": "0.28 eV (76%)"}, "vibrations": "calculated", "log10_prefactor_per_second_at_250_C": 13.2, "notes_on_the_results": {"doubts": ["By r²SCAN+rVV10 at 250 °C its H could return within a second, so its rate holds only if that H is carried off."]}}, "log10_rate_of_the_fastest_reaction_per_site_per_second": {"r²SCAN+rVV10": [0.8, 0.7, 0.7], "rev-vdW-DF2": [-1.3, -1.0, -0.8], "optB88-vdW": [-0.3, -0.2, -0.1], "spread": [2.1, 1.7, 1.5]}, "other_reactions": [{"equation": "SiMe₃(NMe₂) → SiMe₃* + NMe₂*", "r²SCAN+rVV10": {"reaction_energy_eV": -0.45}}]}, "SiOCH": {"whole_molecule": {"shortest_distances_Å": {"its N to the face's H": 1.68}, "bader_charge_of_the_bound_molecule_e": 0.08, "binding_energy_eV": {"r²SCAN+rVV10": -0.84, "rev-vdW-DF2": -0.79, "optB88-vdW": -0.98, "HSE06-D3(BJ)": -0.88, "ωB97M-V": -0.82, "spread": "0.19 eV (23%)"}, "vibrations": "calculated", "desorption": {"log10_prefactor_per_second_at_250_C": 18.2, "log10_rate_constant_per_second": {"r²SCAN+rVV10": [9.3, 11.0, 12.2], "rev-vdW-DF2": [9.9, 11.5, 12.6], "optB88-vdW": [7.6, 9.7, 11.0], "HSE06-D3(BJ)": [8.8, 10.6, 11.8], "ωB97M-V": [9.5, 11.2, 12.3], "spread": [2.3, 1.8, 1.6]}}}, "fastest_reaction_by_r²SCAN+rVV10_at_250_C": {"equation": "O–H* + SiMe₃(NMe₂) → O–SiMe₃* + HNMe₂", "sort": "exchange of its NMe₂ with the face's O–H", "lengths_at_its_top_Å": {"O–H, parting": 1.65, "H–N, forming": 1.05, "Si–O, forming": 2.31}, "barrier_eV": {"r²SCAN+rVV10": 0.56, "rev-vdW-DF2": 0.52, "optB88-vdW": 0.49, "HSE06-D3(BJ)": 0.58, "ωB97M-V": 0.5, "spread": "0.09 eV (16%)"}, "top_eV": {"r²SCAN+rVV10": -0.28, "rev-vdW-DF2": -0.27, "optB88-vdW": -0.49, "HSE06-D3(BJ)": -0.3, "ωB97M-V": -0.32, "spread": "0.22 eV (79%)"}, "reaction_energy_with_the_by_product_in_the_gas_eV": {"r²SCAN+rVV10": -1.0, "rev-vdW-DF2": -0.93, "optB88-vdW": -1.06, "HSE06-D3(BJ)": -1.07, "ωB97M-V": -1.02, "spread": "0.14 eV (14%)"}, "desorption_barrier_of_the_by_product_eV": {"r²SCAN+rVV10": 0.41, "rev-vdW-DF2": 0.4, "optB88-vdW": 0.57, "HSE06-D3(BJ)": 0.46, "ωB97M-V": 0.45, "spread": "0.17 eV (41%)"}, "vibrations": "calculated", "log10_prefactor_per_second_at_250_C": 11.9}, "log10_rate_of_the_fastest_reaction_per_site_per_second": {"r²SCAN+rVV10": [0.6, 0.3, 0.0], "rev-vdW-DF2": [0.5, 0.2, 0.0], "optB88-vdW": [3.0, 2.2, 1.7], "HSE06-D3(BJ)": [0.8, 0.4, 0.2], "ωB97M-V": [1.1, 0.6, 0.4], "spread": [2.5, 2.0, 1.7]}}}, "inhibitor_layers": {"Cu(111)": {"form": "a layer of SiC₅H₁₄N from SiMe₃(NMe₂), held by C–Cu bonds (SiMe₃(NMe₂) → SiC₅H₁₄N* + ½ H₂)", "height_Å": 6.2, "bonds_to_the_face": {"C–Cu": {"for_each_molecule": 1.5, "mean_Å": 2.17}, "N–Cu": {"for_each_molecule": 0.2, "mean_Å": 2.19}}, "share_of_the_face_hidden_from_above": 0.98, "widest_opening_from_above_Å": 0.5, "widest_opening_with_one_missing_Å": 5.2, "energy_of_adding_the_first_eV": {"r²SCAN+rVV10": -0.1, "rev-vdW-DF2": 0.21, "optB88-vdW": 0.15, "spread": "0.31 eV (310%)"}, "notes_on_the_results": {"doubts": ["By r²SCAN+rVV10 this form wouldn't be taken up in 100 s at 100 Pa and then stay for a second, between 100 and 300 °C, so the layer may not form.", "At 200 °C, with the inhibitor at 100 Pa and what it gives off at 0.1 Pa, this layer's free energy is about 2.2 eV a cell above that of the clean face, by r²SCAN+rVV10 and a lone molecule's thermal terms. So it would fill only with more of the inhibitor, or less of that gas."]}}, "SiOCH": {"form": "a layer of SiC₃H₉ from SiMe₃(NMe₂), held by Si–O bonds, in place of some of the face's H (SiMe₃(NMe₂) + H* → SiC₃H₉* + C₂H₇N)", "doubts": ["Some of these results are doubtful; see the notes after them."], "molecules_in_the_cell": 1, "molecules_per_nm2": 0.7, "height_Å": 3.1, "bonds_to_the_face": {"Si–O": {"for_each_molecule": 1.0, "mean_Å": 1.65}}, "share_of_the_face_hidden_from_above": 0.2, "widest_opening_from_above_Å": 10.4, "face's_protons_left_in_the_cell": {"O–H": 1}, "energy_of_adding_the_first_eV": {"r²SCAN+rVV10": -1.0, "rev-vdW-DF2": -0.94, "optB88-vdW": -1.09, "HSE06-D3(BJ)": -1.1, "ωB97M-V": -1.03, "spread": "0.16 eV (16%)"}, "loss_by_H₂": {"equation": "C₃H₉Si* + H₂ → C₃H₁₀Si + H*", "top_eV": {"r²SCAN+rVV10": 2.55, "rev-vdW-DF2": 2.48, "optB88-vdW": 2.53, "HSE06-D3(BJ)": 2.57, "ωB97M-V": 2.67, "spread": "0.19 eV (7%)"}, "reaction_energy_with_the_by_product_in_the_gas_eV": {"r²SCAN+rVV10": 1.37, "rev-vdW-DF2": 1.31, "optB88-vdW": 1.5, "HSE06-D3(BJ)": 1.38, "ωB97M-V": 1.38, "spread": "0.19 eV (14%)"}, "vibrations": "calculated", "log10_rate_per_molecule_per_second": {"r²SCAN+rVV10": [-27.3, -21.4, -17.4], "rev-vdW-DF2": [-26.5, -20.7, -16.8], "optB88-vdW": [-27.1, -21.2, -17.2], "HSE06-D3(BJ)": [-27.5, -21.5, -17.5], "ωB97M-V": [-28.8, -22.6, -18.4], "spread": [2.3, 1.9, 1.6]}}, "notes_on_the_results": {"doubts": ["The layer that we call full hides 20% of the face, not counting the face's own groups, and has an opening 10.4 Å wide. One more molecule can be added, and only our criterion on its energy stops the layer there."]}}}, "precursor_on_a_full_layer": {"Cu(111)": "It wasn't calculated, since this layer isn't shown to stay at any of these temperatures, by any of the methods.", "SiOCH": {"whole_molecule": {"shortest_distances_Å": {"its H to the face's O": 2.37}, "height_of_its_Ru_above_the_undisturbed_layer's_highest_heavy_atom_Å": 0.3, "bader_charge_of_the_bound_molecule_e": 0.01, "binding_energy_eV": {"r²SCAN+rVV10": -0.61, "rev-vdW-DF2": -0.56, "optB88-vdW": -0.79, "HSE06-D3(BJ)": -0.71, "ωB97M-V": -0.69, "spread": "0.23 eV (38%)"}, "vibrations": "estimated", "desorption": {"log10_prefactor_per_second_at_250_C": 16.3, "log10_rate_constant_per_second": {"r²SCAN+rVV10": [10.3, 11.5, 12.2], "rev-vdW-DF2": [11.0, 12.0, 12.7], "optB88-vdW": [8.2, 9.8, 10.8], "HSE06-D3(BJ)": [9.1, 10.5, 11.4], "ωB97M-V": [9.4, 10.8, 11.6], "spread": [2.8, 2.2, 1.9]}}}, "fastest_reaction_by_r²SCAN+rVV10_at_250_C": {"equation": "O–H* + RuCp₂ → O–Ru(C₅H₅)* + CpH", "sort": "exchange of its C₅H₅ with the face's O–H", "lengths_at_its_top_Å": {"O–H, parting": 1.26, "H–C, forming": 1.34, "Ru–O, forming": 2.12}, "barrier_eV": {"r²SCAN+rVV10": 2.53, "rev-vdW-DF2": 2.48, "optB88-vdW": 2.35, "HSE06-D3(BJ)": 2.77, "ωB97M-V": 2.89, "spread": "0.54 eV (21%)"}, "top_eV": {"r²SCAN+rVV10": 1.92, "rev-vdW-DF2": 1.93, "optB88-vdW": 1.56, "HSE06-D3(BJ)": 2.06, "ωB97M-V": 2.2, "spread": "0.64 eV (33%)"}, "reaction_energy_with_the_by_product_in_the_gas_eV": {"r²SCAN+rVV10": 2.59, "rev-vdW-DF2": 2.57, "optB88-vdW": 2.22, "HSE06-D3(BJ)": 2.6, "ωB97M-V": 2.57, "spread": "0.38 eV (15%)"}, "desorption_barrier_of_the_by_product_eV": {"r²SCAN+rVV10": 1.52, "rev-vdW-DF2": 1.48, "optB88-vdW": 1.5, "HSE06-D3(BJ)": 1.32, "ωB97M-V": 1.3, "spread": "0.22 eV (14%)"}, "vibrations": "estimated", "log10_prefactor_per_second_at_250_C": 12.2}, "log10_rate_of_the_fastest_reaction_per_site_per_second": {"r²SCAN+rVV10": [-25.8, -20.0, -16.1], "rev-vdW-DF2": [-25.6, -19.8, -16.0], "optB88-vdW": [-21.4, -16.4, -13.1], "HSE06-D3(BJ)": [-25.9, -20.2, -16.6], "ωB97M-V": [-26.0, -21.0, -17.6], "spread": [4.6, 4.6, 4.5]}}}, "precursor_on_a_layer_with_one_molecule_missing": {"Cu(111)": "It wasn't calculated, since this layer isn't shown to stay at any of these temperatures, by any of the methods.", "SiOCH": "The cell holds one molecule, so this is the clean surface."}, "comparison": {"about": "These are calculated steps on ideal slabs, and no forecast of whether or where a film grows, even where the methods agree. A rule that we built on such steps called 22 of 50 published cases of selective deposition rightly (44%), where always saying “no selectivity” gets 25. What follows comes from the same states as the rates above. The precursor's uptake is how often an empty site gains it for at least a second. Where the bound molecule stays that long, every collision is assumed to count, less any that a calculated saddle before that state turns back. Otherwise it's the collisions times the chance of its likeliest reaction that leaves its central atom there. It has a range where a product can fall back or carry that atom off, or where the whole molecule, if it ignored its neighbours, would fill most sites but leaves within a second, as the further step that uses that state up takes a second or no time. Where r²SCAN+rVV10 has a by-product leave within that second, its calculated exit is the further step, and gives no range. By our own criterion the inhibitor stays where a lone molecule takes the layer's form within 100 s at 100 Pa, and then can't return to the gas within a second. A form that loses an H to a metal, or an acidic one to a bare metallic nitride's N or a metal's adsorbed O (whose hop to the metal is assumed), stays instead unless it's over 0.2 eV uphill in free energy, with that H adsorbed or gone as H₂ at 0.1 Pa, and always where we lack the H's energy. The layer is then taken to be complete, unless heat removes one of its molecules, or takes one over the top of a scission on a metal (other than a β hydrogen's), within a second, which may only thin it, and the precursor then has no rate. Nor has it where a form that wouldn't last crosses such a top, or loses one of two fragments other than H, sooner than it returns to the gas. Otherwise, where no form stays the surface is taken to be clean, though a few molecules may still break there, and where only another form does, whose layer wasn't calculated, the precursor has no rate. A layer is full by our own cut-off on what a further molecule gains, and a missing molecule's site is as it was before the inhibitor came. Further bonds, cross-links and reactions of a molecule's leftover ligands are left out, and only a few sorts of loss were searched. A form that has given off a by-product is assumed not to return, though on a hydroxylated oxide it might, by taking a neighbouring OH's proton.", "the_inhibitor's_fate": {"Cu(111)": {"r²SCAN+rVV10": ["doesn't stay", "doesn't stay", "doesn't stay"], "rev-vdW-DF2": ["doesn't stay", "doesn't stay", "doesn't stay"], "optB88-vdW": ["doesn't stay", "doesn't stay", "doesn't stay"]}, "SiOCH": {"note": "These leave out its decomposition, which has no calculated rate.", "r²SCAN+rVV10": ["stays", "stays", "stays"], "rev-vdW-DF2": ["stays", "stays", "stays"], "optB88-vdW": ["stays", "stays", "stays"], "HSE06-D3(BJ)": ["stays", "stays", "stays"], "ωB97M-V": ["stays", "stays", "stays"]}}, "log10_of_the_precursor's_uptake_on_Cu(111)_over_that_on_SiOCH": {"without the inhibitor": {"r²SCAN+rVV10": [18.2, 14.0, 11.1], "rev-vdW-DF2": [14.1, 10.6, 8.5], "optB88-vdW": [11.2, 8.3, 6.5], "spread": [7.0, 5.7, 4.6]}}, "at_250_C": {"the inhibitor": "By r²SCAN+rVV10, on Cu(111) the inhibitor doesn't stay, and on SiOCH it stays. On SiOCH one more molecule would still lower the free energy, by about 0.4 eV, so a real layer may be denser, and may block better. On SiOCH the layer that we call full hides only 20% of the face, not counting any groups of the face's own. On SiOCH no rate is given for the layer's loss by heat.", "without the inhibitor": "By r²SCAN+rVV10, on Cu(111) the precursor is taken up by reacting (RuCp₂ → C₁₀H₉Ru* + H*, by C–H scission), at about 10^-1 s⁻¹. On Cu(111) that holds only if the H that it loses doesn't return, which is unlikely unless it reacts further, as the step is uphill in free energy even with that H gone as H₂. On SiOCH the precursor is taken up by reacting (O–H* + RuCp₂ → O–Ru(C₅H₅)* + CpH), at under 10^-10 s⁻¹. On SiOCH that reaction may have an easier way than the one that is given, so the rate may be too low. Its calculated uptake is at least tenfold faster on Cu(111) by all 3 methods."}}, "run_times": {"about": "Measured hours of all the calculations that this pair draws on, most of which other records share. A card is a GPU.", "programs": ["dft", "dft", "PET-MAD-S 1.6.0", "dft-python", "simple-dftd3 1.7"], "r²SCAN+rVV10": {"core_hours": 762.96}, "rev-vdW-DF2": {"core_hours": 57.81}, "optB88-vdW": {"core_hours": 59.5}, "HSE06-D3(BJ)": {"core_hours": 0.34, "card_hours": 0.15}, "ωB97M-V": {"core_hours": 1.04, "card_hours": 0.32}, "searches, and other runs": {"core_hours": 327.61, "card_hours": 0.13}}}